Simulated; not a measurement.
{"formula": "Sr3Ag3Ga", "space_group": "C2/m", "property": "Bader charges", "method": {"name": "r²SCAN, with Bader's analysis of the density", "program": "our DFT code", "known_error": "In our tests on over 100 crystals, our DFT code's and VASP's mean charges of an element differed by 0.01 e in the median, and by about 0.3 e at most, in perchlorates, where our DFT code's match a calculation with all the electrons."}, "notes": ["Sites are numbered by element in the order of the structure's list, and are given only where an element's atoms differ by 0.05 e or more.", "A Bader charge is not an oxidation state: in a salt it's usually smaller, and in an alloy it also counts how the atoms share the space.", "Our own script averages the atoms' charges, and gives any maximum of the density on a bond between two like atoms of a non-metal or metalloid to those atoms.", "Electrons between the atoms, as in an electride, count as an atom's unless the density has a maximum there."], "values": {"mean_charges_e": {"Sr": 1.3, "Ag": -1.14, "Ga": -0.48}, "charges_of_unlike_sites_e": {"Ag1": -0.85, "Ag2": -1.28, "Ag3": -1.3}, "mean_basin_volumes_Å3": {"Sr": 22.7, "Ag": 36.2, "Ga": 25.5}}, "structure": {"cell": {"a": 11.596, "b": 4.657, "c": 15.953, "beta": 110.12}, "sites": [["Sr", "4i", 0.0376, 0, 0.3908], ["Sr", "4i", 0.1034, 0, 0.9211], ["Sr", "4i", 0.2529, 0, 0.2375], ["Ag", "4i", 0.3534, 0, 0.4587], ["Ag", "4i", 0.3956, 0, 0.9201], ["Ag", "4i", 0.4479, 0, 0.7586], ["Ga", "4i", 0.2502, 0, 0.5993]], "relaxed_in": "r²SCAN", "starting_structure": "a calculated one from the Alexandria database"}, "ground_state": {"method": "r²SCAN", "program": "our DFT code", "energy_above_hull_meV_per_atom": 42, "magnetic_order": "none"}, "run_times": {"this_property": ["Our DFT code, r²SCAN single point with Bader charges (14 atoms, 288 k-points): 27 s on 16 vCPUs (Intel Xeon)."]}}